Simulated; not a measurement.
{"formula": "TaRuRhIr", "space_group": "Pmmm", "property": "Mössbauer parameters", "of": {"nucleus": "99Ru"}, "method": {"name": "r²SCAN", "program": "dft", "known_error": "In our tests its isomer shifts missed 11 measured ones by 0.06 mm/s on average, of a range of 1.9."}, "notes": ["The parameters are for atoms at rest. Velocities are for the γ ray of 89.4 keV. The coupling is eQVzz, for the excited level's tabulated quadrupole moment Q of +231 mb (Stone, IAEA, INDC(NDS)-0833, 2021).", "The isomer shift is against Ru metal, from the density at the nucleus by a straight line that is fitted to the measured shifts of 11 sites. Four of those are complex ions, which we calculated in salts of our own choice. We haven't compared this nucleus's calculated couplings with measured ones.", "Spin–orbit coupling is left out, which can move the gradients at and beside Ta and Ir. In our tests it moved some heavy elements' by next to nothing, and Bi's in Bi₂Se₃ by over half.", "Where the asymmetry is near 1, the signs and Vzz's axis say little."], "values": {"sites": {"Ru": {"isomer_shift_mm_per_s": -0.08, "quadrupole_coupling_mm_per_s": -0.07, "Vzz_1e21_V_per_m2": -0.89, "asymmetry": 0.94, "Vzz_axis": "along c"}}}, "structure": {"cell": {"a": 3.872, "b": 3.865, "c": 3.892}, "sites": [["Ta", "1a", 0, 0, 0], ["Ru", "1f", 0.5, 0.5, 0], ["Rh", "1g", 0, 0.5, 0.5], ["Ir", "1d", 0.5, 0, 0.5]], "relaxed_in": "r²SCAN", "starting_structure": "a calculated one from the Alexandria database"}, "ground_state": {"method": "r²SCAN", "program": "dft", "energy_above_hull_meV_per_atom": 5, "magnetic_order": "none"}, "notes_on_the_results": {"notes": ["By Löwdin's projections, Ru's d orbitals hold 7.29 electrons, and dxy + dx²−y² − (dxz + dyz)/2 − dz² is +0.09, with z along the axis of Vzz. These counts move charge from anions to cations, so they compare only between sites with like neighbours, and to about 0.03 electron. A positive imbalance makes Vzz more positive, but uneven p orbitals, which aren't counted, often outweigh it."]}, "run_times": {"this_property": ["r²SCAN single point with electric field gradients, 2 runs (4 atoms): 13 s (6,750 k-points) and 30 s (17,424 k-points) on 16 vCPUs (AMD EPYC).", "r²SCAN single point (4 atoms, 3,456 k-points): 53 s on 4 vCPUs (AMD EPYC).", "Together these used 15 vCPU-minutes."]}}